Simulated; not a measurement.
{"material": "amorphous SiO₂/largely crystalline HfO₂ with an oxide layer of 50% Ra and 50% Zr, at 10.9×10¹⁴ cations/cm²", "family": "thinner and thicker dipole layers between amorphous silica and largely crystalline hafnia", "design": {"dopant": "Ra", "codopant": "Zr", "share": 50, "cations": 12}, "added_cations_1e14_per_cm2": {"Ra": 5.44, "Zr": 5.44}, "method": "Learned potentials made this structure. NEP89 quenched the two films, and PET-MAD relaxed them, and then, with every mass set to 25 u, melted the middle of the stack at 5000 K, held it at 3200 K for 4.5 ps, cooled it to 1400 K in 9 ps and then to 100 K, and relaxed it. r²SCAN at 500 eV (PAW, Γ point, dipole correction) then relaxed it for up to 12 steps, towards 0.12 eV/Å. Atoms tagged 0 stayed where the potentials put them, and those tagged 2 moved as one body. The undoped stacks' and crystalline oxides' values were calculated beforehand in the DFT code, with the same PAW files. A threshold shift is the vacuum step of a blank, which is the same stack with a layer of HfO₂, less this stack's. The blank's layer has as many cations as this one. What HSE06 adds to the blank is taken from a blank with eight. No cell was tested for whether bonds still join the silica to the hafnia.", "check_against_measurements": "At this dose the method failed its check. With La, Al and Y, mean shifts from the blank were 0.37 V off, where predicting no shift gives 0.29, though the three came out in the measured order. From the stack with no layer, which wasn't the check's zero, they were 0.20 V off. The measured values were interpolated or scaled from other doses, and the other elements and quantities are unchecked at this one. No measured shift was compared for Ra. No measured shift was compared for Zr.", "limits": "There is no silicon channel, gate metal or fixed charge, and the layer was put at the interface by hand. The potentials have no explicit long-range electrostatics. PET-MAD's energies favour large dipoles more than r²SCAN's do, so it probably exaggerates differences between layers. The slab's free faces can set its gap. The melt's height is fixed by an assumed volume for each oxide, which the added thickness mostly repeats.", "note": "This is one small glass. Its step scatters from glass to glass by 0.6 to 1.2 V, depending on the layer, so only the mean of many is a prediction. A state's shares are as the DFT code divides it among the atoms, and another division would give other shares.", "zero_of_the_shifts": "The blank only adds HfO₂ to HfO₂, which should shift nothing, yet its vacuum step lies 0.41 ± 0.05 V from that of the stack with no layer, for an unknown cause. So the zero of these shifts is unsure by about that much, and those from the blank were mostly more negative than the measured ones.", "threshold_shift_of_all_cells_V": {"mean": -0.946, "standard_error": 0.072, "cells": 127, "mean_from_the_stack_with_no_layer": -0.534}, "r2SCAN": {"vacuum_step_hafnia_less_silica_eV": 0.159, "slab_gap_eV": 3.943, "highest_filled_state_shares": {"O": 0.95, "Si": 0.0, "Hf": 0.05, "Ra": 0.0, "Zr": 0.0}, "lowest_empty_state_shares": {"O": 0.45, "Si": 0.04, "Hf": 0.07, "Ra": 0.03, "Zr": 0.41}, "threshold_shift_V": -1.498, "largest_force_left_eV_per_angstrom": 0.09, "dopants": {"Ra": {"effective_coordination_number": 6.65, "oxygen_bond_angstrom": 2.835, "share_of_its_oxygens_on_Si": 0.19, "share_of_its_oxygens_on_Hf": 0.75}, "Zr": {"effective_coordination_number": 4.43, "oxygen_bond_angstrom": 2.029, "share_of_its_oxygens_on_Si": 0.37, "share_of_its_oxygens_on_Hf": 0.56}}, "Si_O_Si_bridges": 42, "oxygens_on_one_Si": 12, "O_O_bonds": 0}, "structure_from_the_learned_potentials": {"cell_angstrom": [10.5, 10.5, 31.0], "elements": "O O O O O O O O O O Si O O Si O Si O Si Si Si O O Si O Si Si O O O O O O O O O Si Si Si Si O O O O Si Si Si Si O O O O O O Si O Si Si Si O Si Si O O O Si O O O O O O O Hf O O Hf O O O Hf Hf O Hf O Hf Hf Hf Hf O Hf O O Hf O O O Hf Hf Hf O O O O O O O O O O O O Hf Hf O Hf Hf O O O Hf O O Hf O O O O O Hf O O O O O O Hf O O Hf O O O O Hf O Ra O O O O Zr O O Zr O Ra Zr O O Ra Zr O O O O Zr O O O Ra Ra O Zr Ra", "tags": "000000101001100110010111001110000001011111110011010100101011101010111111111211222211112211212122112222211112221211221211111121212122122122112222111111111111111111111111111111", "positions_angstrom": [[5.554, 1.892, 6.116], [6.562, 4.452, 5.608], [10.26, 9.547, 7.553], [0.335, 1.472, 8.672], [4.855, 10.169, 7.48], [3.696, 0.195, 5.14], [4.879, 1.86, 11.56], [0.95, 10.071, 5.226], [0.178, 7.585, 14.484], [6.982, 8.707, 7.581], [5.445, 3.518, 6.41], [10.486, 5.089, 15.052], [7.082, 3.586, 9.999], [2.313, 3.588, 6.044], [0.058, 5.784, 7.819], [4.922, 6.652, 9.74], [1.207, 6.098, 12.66], [0.138, 5.9, 6.204], [1.889, 1.726, 8.276], [0.914, 6.114, 14.257], [4.656, 7.613, 8.385], [1.163, 5.481, 10.152], [0.218, 9.099, 13.787], [9.142, 4.89, 9.911], [2.177, 0.62, 5.6], [10.296, 10.442, 8.882], [2.419, 5.925, 14.921], [1.687, 9.677, 14.082], [9.079, 2.34, 11.01], [8.821, 9.131, 5.522], [3.919, 3.954, 5.952], [5.776, 3.847, 8.0], [0.394, 7.495, 5.854], [2.238, 0.575, 7.208], [6.264, 9.827, 5.34], [6.172, 8.834, 11.159], [7.304, 8.705, 5.968], [10.351, 2.255, 12.026], [10.298, 5.952, 9.412], [10.208, 8.903, 12.205], [9.131, 9.996, 9.922], [6.393, 5.966, 9.708], [5.11, 7.604, 11.076], [1.42, 4.886, 11.627], [7.601, 5.665, 6.05], [6.919, 4.729, 8.804], [6.821, 4.274, 13.474], [9.464, 9.884, 14.503], [7.612, 5.646, 7.672], [3.956, 5.402, 9.945], [9.173, 5.46, 5.603], [1.055, 1.26, 11.672], [2.057, 3.175, 7.591], [10.387, 9.056, 6.01], [1.165, 9.932, 9.77], [5.102, 0.3, 5.996], [4.506, 0.46, 12.27], [5.566, 8.991, 8.346], [0.279, 3.813, 12.012], [2.043, 0.45, 10.67], [8.42, 3.822, 10.915], [7.103, 7.134, 5.513], [4.113, 0.669, 13.821], [1.957, 2.213, 5.177], [9.271, 8.656, 10.891], [1.336, 4.87, 5.694], [5.985, 9.612, 9.763], [7.728, 8.389, 11.433], [9.847, 1.931, 13.493], [9.808, 7.413, 9.969], [2.716, 1.604, 9.664], [6.644, 5.412, 14.622], [5.81, 7.422, 18.331], [1.36, 6.744, 22.061], [8.181, 7.123, 22.196], [1.301, 7.254, 24.328], [7.766, 7.452, 17.531], [2.491, 4.811, 20.151], [8.301, 5.888, 25.804], [10.051, 4.589, 25.433], [4.803, 2.005, 24.331], [4.803, 5.886, 25.8], [9.919, 6.087, 21.562], [8.547, 1.663, 22.156], [9.751, 1.147, 18.087], [5.971, 0.202, 17.809], [6.549, 9.838, 25.43], [6.554, 4.592, 25.431], [9.728, 7.053, 19.788], [4.965, 2.755, 20.31], [6.55, 8.365, 24.038], [0.01, 4.271, 20.789], [1.3, 2.003, 24.332], [1.137, 1.925, 22.306], [1.3, 8.694, 25.853], [8.299, 0.636, 25.808], [5.185, 1.82, 15.24], [10.175, 0.292, 21.766], [10.049, 9.84, 25.431], [3.052, 3.115, 24.047], [10.051, 3.115, 24.045], [8.298, 8.695, 25.85], [4.804, 3.445, 25.857], [5.004, 0.806, 19.42], [4.824, 6.058, 16.906], [5.271, 8.932, 17.011], [6.603, 6.14, 19.701], [4.798, 0.636, 25.803], [10.051, 8.365, 24.041], [3.051, 8.366, 24.041], [9.29, 1.889, 16.26], [8.3, 7.253, 24.326], [1.167, 3.279, 19.404], [3.999, 0.567, 16.371], [4.8, 7.254, 24.326], [3.052, 4.589, 25.433], [2.776, 2.159, 20.14], [1.302, 5.884, 25.801], [10.269, 9.597, 18.252], [6.558, 5.791, 21.653], [1.562, 10.001, 21.308], [4.561, 7.725, 14.509], [3.256, 6.041, 21.561], [1.702, 4.458, 17.757], [8.302, 3.446, 25.858], [8.858, 9.586, 20.929], [10.048, 5.836, 23.845], [6.948, 2.781, 14.156], [8.301, 2.003, 24.333], [3.901, 6.92, 19.446], [1.3, 3.443, 25.86], [3.044, 0.587, 23.846], [10.266, 1.489, 20.137], [3.051, 5.838, 23.847], [10.047, 0.587, 23.848], [2.737, 1.009, 21.793], [4.801, 8.694, 25.854], [6.548, 0.588, 23.847], [8.767, 3.03, 20.718], [4.891, 7.156, 22.152], [1.298, 0.635, 25.805], [6.553, 5.837, 23.843], [6.554, 3.116, 24.044], [3.05, 9.841, 25.431], [6.915, 2.881, 20.01], [0.35, 6.782, 17.289], [2.367, 8.492, 16.606], [6.204, 2.02, 16.937], [8.018, 4.438, 12.366], [7.943, 0.199, 18.204], [4.439, 5.723, 14.946], [5.746, 9.874, 12.316], [2.762, 4.031, 11.902], [4.499, 3.766, 11.08], [3.258, 10.271, 11.465], [1.472, 2.799, 15.373], [8.42, 1.168, 14.709], [6.508, 8.978, 19.314], [4.68, 1.687, 22.102], [2.498, 10.039, 18.638], [3.446, 9.293, 15.258], [1.187, 1.74, 17.87], [4.28, 3.638, 15.203], [8.237, 4.665, 21.732], [5.418, 4.519, 12.64], [3.483, 5.219, 18.36], [9.476, 3.21, 18.668], [4.842, 4.576, 21.469], [4.681, 3.765, 18.59], [6.276, 9.84, 21.663], [7.393, 4.27, 17.44], [6.693, 0.236, 15.065], [8.654, 8.697, 19.11], [7.285, 8.123, 14.821]]}, "structure_after_r2SCAN": {"cell_angstrom": [10.5, 10.5, 31.0], "elements": "O O O O O O O O O O Si O O Si O Si O Si Si Si O O Si O Si Si O O O O O O O O O Si Si Si Si O O O O Si Si Si Si O O O O O O Si O Si Si Si O Si Si O O O Si O O O O O O O Hf O O Hf O O O Hf Hf O Hf O Hf Hf Hf Hf O Hf O O Hf O O O Hf Hf Hf O O O O O O O O O O O O Hf Hf O Hf Hf O O O Hf O O Hf O O O O O Hf O O O O O O Hf O O Hf O O O O Hf O Ra O O O O Zr O O Zr O Ra Zr O O Ra Zr O O O O Zr O O O Ra Ra O Zr Ra", "tags": "000000101001100110010111001110000001011111110011010100101011101010111111111211222211112211212122112222211112221211221211111121212122122122112222111111111111111111111111111111", "positions_angstrom": [[5.554, 1.892, 6.116], [6.562, 4.452, 5.608], [10.26, 9.547, 7.553], [0.335, 1.472, 8.672], [4.855, 10.169, 7.48], [3.696, 0.195, 5.14], [4.949, 1.744, 11.322], [0.95, 10.071, 5.226], [0.07, 7.634, 14.444], [6.982, 8.707, 7.581], [5.445, 3.518, 6.41], [10.408, 5.152, 15.058], [7.086, 3.604, 9.997], [2.313, 3.588, 6.044], [0.058, 5.784, 7.819], [4.916, 6.615, 9.718], [1.221, 6.092, 12.705], [0.138, 5.9, 6.204], [1.889, 1.726, 8.276], [0.851, 6.168, 14.292], [4.656, 7.613, 8.385], [1.146, 5.552, 10.172], [0.038, 9.127, 13.721], [9.143, 4.864, 9.91], [2.177, 0.62, 5.6], [10.296, 10.442, 8.882], [2.329, 6.012, 15.019], [1.5, 9.745, 13.969], [8.983, 2.36, 11.171], [8.821, 9.131, 5.522], [3.919, 3.954, 5.952], [5.776, 3.847, 8.0], [0.394, 7.495, 5.854], [2.238, 0.575, 7.208], [6.264, 9.827, 5.34], [6.112, 8.792, 11.156], [7.304, 8.705, 5.968], [10.326, 2.304, 12.111], [10.274, 5.952, 9.419], [10.134, 8.885, 12.129], [9.097, 9.991, 9.872], [6.416, 6.0, 9.678], [5.055, 7.559, 11.061], [1.405, 4.91, 11.637], [7.601, 5.665, 6.05], [6.919, 4.729, 8.804], [6.716, 4.362, 13.48], [9.282, 9.939, 14.38], [7.612, 5.646, 7.672], [3.992, 5.329, 9.827], [9.173, 5.46, 5.603], [0.97, 1.287, 11.624], [2.057, 3.175, 7.591], [10.387, 9.056, 6.01], [1.157, 9.932, 9.76], [5.102, 0.3, 5.996], [4.516, 0.476, 12.215], [5.566, 8.991, 8.346], [0.23, 3.859, 11.958], [2.001, 0.462, 10.69], [8.383, 3.865, 10.981], [7.103, 7.134, 5.513], [4.158, 0.862, 13.716], [1.957, 2.213, 5.177], [9.193, 8.643, 10.837], [1.336, 4.87, 5.694], [5.95, 9.596, 9.769], [7.668, 8.354, 11.387], [9.956, 2.032, 13.627], [9.732, 7.413, 9.902], [2.696, 1.604, 9.667], [6.374, 5.602, 14.486], [5.93, 7.671, 18.502], [1.308, 7.017, 22.339], [8.157, 7.417, 22.46], [1.279, 7.555, 24.613], [7.722, 7.705, 17.653], [2.498, 4.979, 20.522], [8.278, 6.19, 26.089], [10.029, 4.89, 25.718], [4.781, 2.306, 24.616], [4.781, 6.187, 26.085], [9.876, 6.344, 21.82], [8.538, 1.989, 22.413], [9.706, 1.448, 18.298], [6.009, 0.414, 18.45], [6.527, 10.139, 25.715], [6.531, 4.894, 25.716], [9.718, 7.295, 20.045], [4.845, 3.119, 20.649], [6.527, 8.666, 24.323], [-0.081, 4.55, 20.982], [1.278, 2.304, 24.617], [1.181, 2.207, 22.585], [1.277, 8.995, 26.138], [8.277, 0.937, 26.093], [5.027, 1.828, 15.379], [10.193, 0.668, 22.036], [10.027, 10.141, 25.716], [3.03, 3.416, 24.332], [10.029, 3.416, 24.33], [8.276, 8.996, 26.135], [4.782, 3.747, 26.142], [4.89, 0.985, 19.933], [4.768, 6.289, 17.186], [5.12, 9.339, 17.57], [6.46, 6.347, 19.922], [4.775, 0.937, 26.088], [10.029, 8.666, 24.326], [3.029, 8.668, 24.326], [9.18, 1.877, 16.4], [8.278, 7.554, 24.611], [1.142, 3.522, 19.691], [3.468, 0.765, 16.145], [4.778, 7.555, 24.611], [3.03, 4.89, 25.718], [2.74, 2.408, 20.41], [1.279, 6.186, 26.086], [10.203, 9.882, 18.416], [6.513, 6.134, 21.913], [1.538, 10.292, 21.554], [4.416, 7.898, 14.77], [3.209, 6.377, 21.799], [1.606, 4.821, 18.096], [8.28, 3.747, 26.143], [8.977, 9.838, 21.26], [10.026, 6.138, 24.13], [6.969, 2.978, 14.314], [8.279, 2.304, 24.618], [3.695, 7.209, 19.862], [1.278, 3.744, 26.146], [3.021, 0.889, 24.132], [10.251, 1.841, 20.395], [3.029, 6.139, 24.132], [10.024, 0.888, 24.133], [2.759, 1.25, 22.046], [4.778, 8.995, 26.139], [6.526, 0.889, 24.132], [8.66, 3.313, 20.898], [4.872, 7.465, 22.447], [1.276, 0.936, 26.09], [6.53, 6.139, 24.128], [6.531, 3.417, 24.329], [3.027, 10.142, 25.716], [6.777, 3.129, 20.237], [0.049, 6.975, 17.307], [2.14, 8.63, 16.657], [5.874, 1.932, 17.18], [7.958, 4.555, 12.39], [7.945, 0.608, 18.858], [4.337, 5.894, 15.233], [5.685, 9.808, 12.326], [2.727, 4.011, 11.805], [4.454, 3.655, 10.98], [3.211, 10.28, 11.483], [1.464, 3.016, 15.675], [8.379, 1.334, 14.738], [6.644, 9.114, 19.668], [4.646, 2.045, 22.435], [2.463, 10.197, 18.782], [3.093, 9.439, 15.248], [1.124, 2.063, 18.14], [4.302, 3.769, 15.372], [8.158, 4.955, 21.935], [5.413, 4.311, 12.5], [3.374, 5.559, 18.717], [9.261, 3.433, 18.849], [4.836, 4.888, 21.784], [4.54, 4.032, 18.861], [6.325, 10.136, 21.986], [7.006, 4.26, 17.651], [6.634, 0.45, 15.05], [8.746, 8.997, 19.482], [7.085, 8.338, 14.878]]}, "run_times": ["melt and quench of 2 cells with the learned potential PET-MAD, 64 runs (174 atoms): 2,303 to 6,166 s each on 4 vCPUs (AMD EPYC, Intel Xeon).", "r²SCAN relaxation, 127 runs (174 atoms): 258 to 2,136 s each on 16 vCPUs (AMD EPYC, Intel Xeon).", "HSE06 single point, 4 runs (174 atoms): 678 to 1,135 s each on 16 vCPUs (AMD EPYC)."]}